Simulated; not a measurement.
{"formula": "YVO2(SeO3)2", "space_group": "Aem2", "property": "Seebeck coefficient against doping and temperature", "of": {"carriers": "electrons"}, "method": {"name": "Boltzmann equation at a constant relaxation time, on r²SCAN's bands with spin–orbit coupling", "program": "The DFT code and BoltzTraP2 26.3.1", "known_error": "In our only tests with gaps over 1 eV in r²SCAN, on three oxides and TiCoSb, whose gaps reach 2.2 eV, it fell short of all 14 measured coefficients, typically by a third. Our checks add no k-points between the lines that a note describes, so a value can occasionally be off by several times what they show, above all where many bands cross near an edge, as in a supercell."}, "notes": ["Each mass is that of one parabolic band with as many electrons and the same conductivity or Seebeck coefficient.", "While one sign of carrier conducts, the coefficient depends on how the relaxation time changes with energy, and not on its length. The second set of values has scattering in proportion to the density of states, which in doped crystals missed measurements by more, nearly always falling short, and sometimes had the wrong sign.", "The highest power factor is sought among the dopings of 10¹⁷ to 10²¹ per cm³ that give the coefficient the carriers' own sign, and leave the Fermi level within 0.5 eV of the gap.", "Doping only moves the Fermi level in the static crystal's bands, which is crude at 10²¹ per cm³. Phonon drag and polarons are left out, and whether the crystal can be so doped or so heated isn't calculated.", "The remaining notes are on the crystal's structure and ground state.", "The gap in r²SCAN is typically 20 to 30% too narrow, by our tests."], "caution": "Some of these results are doubtful; see the notes after them.", "values": {"net_doping_per_cm3": [1e+18, 1e+19, 1e+20, 1e+21], "seebeck_coefficient_microvolt_per_K": {"300 K": [-724, -526, -326, -118], "600 K": [-756, -558, -359, -152], "900 K": [-763, -574, -375, -169]}, "seebeck_coefficient_with_scattering_by_density_of_states_microvolt_per_K": {"300 K": [-759, -561, -362, -155], "600 K": [-795, -597, -397, -189], "900 K": [-787, -610, -411, -203]}, "seebeck_coefficient_by_axis_microvolt_per_K": {"a": {"300 K": [-612, -414, -211, 34], "600 K": [-649, -450, -250, -33], "900 K": [-661, -476, -277, -70]}, "b": {"300 K": [-725, -527, -327, -118], "600 K": [-757, -558, -359, -152], "900 K": [-769, -575, -375, -169]}, "c": {"300 K": [-640, -442, -242, -42], "600 K": [-710, -512, -314, -139], "900 K": [446, -578, -416, -254]}}, "conductivity_over_relaxation_time_1e18_per_ohm_m_s": {"300 K": [0.0099, 0.099, 0.98, 9.6], "600 K": [0.0096, 0.096, 0.95, 9.4], "900 K": [0.0094, 0.093, 0.93, 9.2]}, "conductivity_over_relaxation_time_by_axis_1e18_per_ohm_m_s": {"a": {"300 K": [0.00017, 0.0017, 0.015, 0.05], "600 K": [6.7e-05, 0.00067, 0.0063, 0.031], "900 K": [4.1e-05, 0.0004, 0.0038, 0.023]}, "b": {"300 K": [0.029, 0.29, 2.9, 29], "600 K": [0.029, 0.29, 2.9, 28], "900 K": [0.028, 0.28, 2.8, 27]}, "c": {"300 K": [9.6e-05, 0.00096, 0.0089, 0.045], "600 K": [5.3e-05, 0.00053, 0.0051, 0.038], "900 K": [0.00014, 0.0005, 0.0049, 0.047]}}, "undoped_seebeck_coefficient_microvolt_per_K": {"900 K": 134}, "undoped_seebeck_coefficient_with_scattering_by_density_of_states_microvolt_per_K": {"900 K": 460}, "undoped_seebeck_coefficient_by_axis_microvolt_per_K": {"a": {"900 K": 403}, "b": {"900 K": -318}, "c": {"900 K": 921}}, "undoped_conductivity_over_relaxation_time_1e18_per_ohm_m_s": {"900 K": 0.0013}, "undoped_conductivity_over_relaxation_time_by_axis_1e18_per_ohm_m_s": {"a": {"900 K": 7.3e-06}, "b": {"900 K": 0.0026}, "c": {"900 K": 0.0015}}, "undoped_carriers_of_each_sign_per_cm3": {"900 K": 5.9e+16}, "fermi_level_above_the_conduction_band_bottom_eV": {"300 K": [-0.16, -0.1, -0.04, 0.04], "600 K": [-0.36, -0.24, -0.12, 0.02], "900 K": [-0.57, -0.39, -0.21, 0.0]}, "conductivity_mass_in_electron_masses": {"300 K": [2.9, 2.9, 2.9, 2.9], "600 K": [2.9, 3.0, 3.0, 3.0], "900 K": [3.0, 3.0, 3.0, 3.1]}, "seebeck_mass_in_electron_masses": {"300 K": [6.0, 6.0, 5.8, 4.4], "600 K": [3.8, 3.8, 3.8, 3.1], "900 K": [2.9, 2.9, 2.9, 2.4]}, "highest_power_factor_over_relaxation_time_1e10_W_per_m_K2_s": {"300 K": 16, "600 K": 23, "900 K": 27}, "doping_at_that_power_factor_per_cm3": {"300 K": 5e+20, "600 K": 7e+20, "900 K": 8e+20}, "seebeck_coefficient_at_that_power_factor_microvolt_per_K": {"300 K": -183, "600 K": -188, "900 K": -187}, "gap_of_these_bands_eV": 1.47}, "structure": {"cell": {"a": 10.58, "b": 7.255, "c": 8.055}, "sites": [["Y", "4a", 0, 0, 0], ["V", "4b", 0.5, 0, 0.0095], ["Se", "4c", 0.2021, 0.25, 0.311], ["Se", "4c", 0.2738, 0.25, 0.8523], ["O", "4b", 0.5, 0, 0.2079], ["O", "4c", 0.1229, 0.25, 0.9269], ["O", "4c", 0.1375, 0.25, 0.5093], ["O", "4c", 0.4664, 0.25, 0.4711], ["O", "8d", 0.1122, 0.0697, 0.2433], ["O", "8d", 0.3242, 0.0626, 0.9665]], "relaxed_in": "r²SCAN", "starting_structure": "a measured one from the Crystallography Open Database"}, "ground_state": {"method": "r²SCAN", "program": "dft", "energy_above_hull_meV_per_atom": 14, "magnetic_order": "none"}, "notes_on_the_results": {"notes": ["The bands have a gap of 1.47 eV, against a gap of 1.47 eV without spin–orbit coupling.", "Within 0.3 eV of their bottom, the conduction bands have minima at the zone-boundary point k = (0, 0, 1) (one valley). Here k is in the reciprocal axes of the conventional cell. Valleys with a barrier of under 15 meV between them count as one. Where two bands cross, the interpolation can make the crossing look like a valley.", "The sums count the calculated bands' states within 1.2 eV of the band edges, with BoltzTraP2's limit on the Fermi function's argument (fd._FD_XMAX) set to 60. For the second set, our script finds the mean squared velocity at each energy in bins of 0.005 meV, on up to eight randomly shifted k-meshes.", "BoltzTraP2 interpolated the bands from 301 k-points that symmetry leaves distinct, and misses further points near the edges by about 1 meV. The crystal's lattice planes lie up to 10.6 Å apart, so each k-point near a band edge was put on a line of 12 across the zone, at right angles to those planes. As a check, the sums were repeated with lines of half as many, and with a Fourier series that is smoother from one line to the next, each time with other random shifts. That changes the given tables of Seebeck coefficients and conductivities by 1% or less, with a coefficient's size taken as at least 86 μV/K and at most 500.", "At 900 K and light doping, the undoped crystal's own electrons and holes shrink the second set's values. Those values then hang on the gap.", "The undoped values hang on the gap, and the coefficient above all on the assumption that electrons and holes have the same relaxation time. At 900 K they hold only for a perfect crystal, since a real one's defects can outnumber so few carriers. At 300 and 600 K so few carriers cross the gap that they aren't given.", "The values without an axis are for grains of all orientations side by side. It can conduct under 5% as well along a and along c as it does at best, so the coefficient there is of little use, and a few carriers of the other sign can set it."]}, "run_times": {"this_property": ["r²SCAN+SOC single point with band energies, 2 runs (24 atoms, 48 k-points): 44 s (bands at 32 k-points) and 68 s (bands at 142 k-points) on 16 vCPUs (AMD EPYC).", "r²SCAN+SOC single point with band energies (24 atoms, 48 k-points, bands at 173 k-points): 6.2 min on 16 vCPUs (Intel Xeon).", "BoltzTraP2, band interpolation and Boltzmann transport, 3 runs (24 atoms, 18 bands): from 14 s (157 irreducible k-points) to 18 s (301 irreducible k-points) on 4 vCPUs (AMD EPYC), summing to 48 s.", "BoltzTraP2, band interpolation and search for valleys (24 atoms, 18 bands, 134 irreducible k-points): 2 s on 4 vCPUs (AMD EPYC).", "Together these used 2.2 vCPU-hours."]}}